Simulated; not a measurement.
{"formula": "AuF", "space_group": "Pnma", "property": "plasma frequency and Fermi velocity", "method": {"name": "r²SCAN+rVV10", "program": "The DFT code and BoltzTraP2 26.3.1", "known_error": "In our tests on 28 metals, its plasma frequencies missed the measured ones by 13% in the median and were mostly too high, most of all in the magnets Fe and FeSn, at 1.7 and 2.6 times the measured."}, "notes": ["BoltzTraP2 interpolated the bands from 2040 irreducible k-points. The sums over the Fermi surface are at 300 K, without spin–orbit coupling. The plasma frequency is Drude's, unscreened. All electrons are taken to have one mean free path λ, which isn't calculated. Correlations that make electrons heavier are left out."], "caution": "Some of these results are doubtful; see the notes after them.", "structure": {"cell": {"a": 11.145, "b": 3.328, "c": 3.155}, "sites": [["Au", "4c", 0.0768, 0.25, 0.1233], ["F", "4c", 0.3149, 0.25, 0.8108]], "relaxed_in": "r²SCAN+rVV10", "starting_structure": "a calculated one from the Open Quantum Materials Database"}, "values": {"plasma_frequency_eV": 0.79, "rms_fermi_velocity_1e5_m_per_s": 2.52, "resistivity_times_mean_free_path_1e-16_ohm_m2": 233, "lowest_plasma_frequency_eV": 0.33, "highest_plasma_frequency_eV": 0.95, "resistivity_times_mean_free_path_along_best_axis_1e-16_ohm_m2": 145, "resistivity_times_mean_free_path_along_worst_axis_1e-16_ohm_m2": 642}, "ground_state": {"method": "r²SCAN+rVV10", "program": "dft", "energy_above_hull_meV_per_atom": 36, "magnetic_order": "none"}, "notes_on_the_results": {"notes": ["The plasma frequency is 0.95 eV along b, 0.94 along c and 0.33 along a, with a root mean square of 0.79. On their own k-mesh, these sums have 0.056 states per eV and atom at the Fermi level.", "The resistivity times λ is 145 × 10⁻¹⁶ Ω m² along b, 227 along c and 642 along a, with a harmonic mean of 233.", "In this method it has few carriers, whose number rests on a slight overlap of the bands, so these figures are only rough.", "The remaining notes are on the crystal's structure and ground state.", "The ground state's bands, in r²SCAN+rVV10, touch or overlap only slightly, and that functional can close a real gap."]}, "run_times": {"this_property": ["r²SCAN+rVV10 single point with band energies, 8 runs (8 atoms, 396 k-points): from 7 s (bands at 122 k-points) to 12 s (bands at 1,020 k-points) on 16 vCPUs (AMD EPYC), summing to 83 s.", "BoltzTraP2, band interpolation and Boltzmann transport, 4 runs (8 atoms, 4 bands): from 2 s (122 irreducible k-points) to 29 s (2,040 irreducible k-points) on 4 vCPUs (AMD EPYC), summing to 41 s.", "Together these used 25 vCPU-minutes."]}}